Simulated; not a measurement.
{"formula": "Sr2PtSbO6", "space_group": "C2/m", "property": "Mössbauer parameters", "of": {"nucleus": "121Sb"}, "method": {"name": "r²SCAN", "program": "dft", "known_error": "In our tests its isomer shifts missed 16 measured ones by 0.5 mm/s on average, and its quadrupole couplings missed 83 measured ones of various elements, three of them Sb's, by 10% in the median."}, "notes": ["The parameters are for atoms at rest. Velocities are for the γ ray of 37.13 keV. The coupling is eQVzz, for the ground level's tabulated quadrupole moment Q of −543 mb (Stone, IAEA, INDC(NDS)-0833, 2021).", "The hyperfine field rests on the calculated magnetic order, leaves out its orbital and dipolar parts, and isn't given as a value. At Sb in Pd₂MnSb it was 15% too large (Phys. Rev. C 13, OSTI 7362589).", "The isomer shift is against InSb, from the density at the nucleus by a straight line that is fitted to the measured shifts of 16 sites. In our tests that line put InSb itself at +0.47 mm/s, and not at zero. How well it ranks similar crystals hasn't been tested.", "Spin–orbit coupling is left out, which can move the gradients at and beside Pt and Sb. In our tests it moved some heavy elements' by next to nothing, and Bi's in Bi₂Se₃ by over half.", "The gradients are those of the magnetic state, whose order, uneven filling of the orbitals or slight distortion can give a site a gradient or an asymmetry that the structure's symmetry forbids.", "The remaining notes are on the crystal's structure and ground state.", "With spin–orbit coupling a gap in r²SCAN is usually too narrow, so it needn't be nearer the real one than the gap without.", "The magnetic orders were compared without spin–orbit coupling, which is strong on Pt, and can change which is lowest.", "r²SCAN can choose the wrong magnetic order, or give one to a crystal that really has none."], "caution": "The crystal's structure or ground state is in some doubt; see the notes after the results.", "values": {"sites": {"Sb": {"isomer_shift_mm_per_s": 7.14, "quadrupole_coupling_mm_per_s": 8.43, "Vzz_1e21_V_per_m2": -19.2, "asymmetry": 0.02, "Vzz_axis": "towards a neighbouring O", "contact_hyperfine_field_T": null}}}, "structure": {"cell": {"a": 11.077, "b": 5.426, "c": 4.98, "beta": 109.61}, "sites": [["Sr", "4i", 0.2324, 0, 0.7151], ["Pt", "2a", 0, 0, 0], ["Sb", "2d", 0, 0.5, 0.5], ["O", "4i", 0.3261, 0, 0.2334], ["O", "8j", 0.073, 0.2468, 0.2952]], "relaxed_in": "r²SCAN", "starting_structure": "a calculated one from the Alexandria database"}, "ground_state": {"method": "r²SCAN", "program": "dft", "energy_above_hull_meV_per_atom": 64, "magnetic_order": "antiferromagnetic"}, "notes_on_the_results": {"notes": ["At Sb the calculation gives a contact hyperfine field of size 0.2 T.", "By Löwdin's projections, Sb's valence shell holds 0.99 s and 1.78 p electrons, of which the p orbital along the axis of Vzz holds 0.60 electrons, and the two across it 0.59 each on average. These counts move charge from anions to cations, so they compare only between sites with like neighbours, and to about 0.03 electron. In our tests an imbalance of under 0.2 electron followed the gradient poorly. In a few test crystals an s electron was worth about −19 mm/s of shift, and a p electron +1.", "The remaining notes are on the crystal's structure and ground state.", "Without a U, the gap in r²SCAN of a compound with moments on an open d shell can be several times too narrow."]}, "run_times": {"this_property": ["r²SCAN single point with electric field gradients (20 atoms, 140 k-points, spin-polarised): 52 s on 16 vCPUs (AMD EPYC).", "r²SCAN single point (20 atoms, 140 k-points, spin-polarised): 46 s on 16 vCPUs (AMD EPYC).", "Together these used 26 vCPU-minutes."]}}